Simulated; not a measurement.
{"formula": "Rb3Sc2TiTe6", "space_group": "C2/m", "property": "relaxed structure and formation energy", "method": {"name": "r²SCAN+rVV10", "program": "dft"}, "notes": ["A learned potential took the relaxation's first steps, and DFT finished it. No distortion of lower symmetry was looked for, except any that an order of spins or orbitals brings, so the crystal may be unstable against one.", "The hull is built from a list of measured and predicted phases of these elements, in the same method. Most of those were relaxed by a learned potential and then loosely by DFT, which in a few left the potential's cell as it was.", "In our tests the cohesive energies of 22 transition metals missed by 0.4 eV per atom on average, and a compound carries its elements' errors in proportion.", "A label such as Rb1 counts that element's sites, in the structure's order.", "The formation energy is relative to bcc Rb, hcp Sc (ferromagnetic in r²SCAN+rVV10, unlike the real metal; the moments lower that metal by about 40 meV per Sc atom), ω-Ti (lower in r²SCAN+rVV10 than its usual form) and trigonal Te.", "Our list of phases has no other structure of this formula, so none was compared.", "Without a U, the gap in r²SCAN+rVV10 of a compound with moments on an open d shell can be several times too narrow.", "r²SCAN+rVV10 can choose the wrong magnetic order, or give one to a crystal that really has none."], "caution": "Some of these results are doubtful; see the notes after them.", "structure": {"cell": {"a": 7.386, "b": 12.796, "c": 8.734, "beta": 106.36}, "sites": [["Rb", "2a", 0, 0, 0], ["Rb", "4g", 0, 0.3311, 0], ["Sc", "4h", 0, 0.1667, 0.5], ["Ti", "2d", 0, 0.5, 0.5], ["Te", "4i", 0.2365, 0, 0.6898], ["Te", "8j", 0.2267, 0.3367, 0.6893]], "relaxed_in": "r²SCAN+rVV10", "before_relaxation": {"source": "a calculated one from the Alexandria database", "space_group": "C2/m", "cell": {"a": 7.429, "b": 12.867, "c": 8.842, "beta": 106.27}, "sites": [["Rb", "2a", 0, 0, 0], ["Rb", "4g", 0, 0.3306, 0], ["Sc", "4h", 0, 0.1663, 0.5], ["Ti", "2d", 0, 0.5, 0.5], ["Te", "4i", 0.2377, 0, 0.6882], ["Te", "8j", 0.2248, 0.3374, 0.687]]}}, "values": {"formation_energy_eV_per_atom": -1.318, "energy_above_hull_meV_per_atom": 18, "cohesive_energy_eV_per_atom": 3.89, "band_gap_eV": 0.62, "gap_is_direct": false, "least_direct_gap_eV": 0.65, "density_g_per_cm3": 4.86, "volume_Å3_per_atom": 33.0, "magnetic_order": "antiferromagnetic", "kind_of_order_is_decided_in_this_method": true, "net_moment_μB_per_formula_unit": 0.0, "dimensions_of_bonding": 3, "is_polar": false, "nearest_neighbours_Å": {"Ti–Te": 2.89, "Sc–Te": 2.95, "Rb–Te": 3.57}, "neighbours": {"Rb1": "6 Te (4 at 3.57 and 2 at 3.61 Å)", "Rb2": "6 Te (2 at 3.57, 2 at 3.58 and 2 at 3.60 Å)", "Sc": "6 Te at 2.95 Å [ScTe₆ octahedron, angles 85 to 94°]", "Ti": "6 Te at 2.89 Å [TiTe₆ octahedron]", "Te1": "1 Ti at 2.89 Å, 2 Sc at 2.95 Å and 3 Rb (2 at 3.58 and 1 at 3.61 Å)", "Te2": "1 Ti at 2.89 Å, 2 Sc at 2.95 Å and 3 Rb (2 at 3.57 and 1 at 3.60 Å)"}, "lowest_mixture_of_other_formulas": [{"formula": "RbScTe2", "space_group": "R-3m", "share_of_atoms": 0.667, "formation_energy_eV_per_atom": -1.474, "structure_is_by_analogy": true}, {"formula": "Rb4TiTe4", "space_group": "P2_1/c", "share_of_atoms": 0.161, "formation_energy_eV_per_atom": -1.189, "structure_is_by_analogy": true}, {"formula": "RbTi6Te8", "space_group": "P-3", "share_of_atoms": 0.089, "formation_energy_eV_per_atom": -0.931, "structure_is_from": "OQMD"}, {"formula": "RbTi5Te8", "space_group": "C2/m", "share_of_atoms": 0.083, "formation_energy_eV_per_atom": -0.945, "structure_is_by_analogy": true}], "energy_above_that_mixture_meV_per_atom": 18}, "notes_on_the_results": {"notes": ["Through its 6 Te, Sc shares edges with 3 Sc and 3 Ti. Through its 6 Te, Ti shares edges with 6 Sc. That count leaves out Rb.", "In its magnetic order, a distortion strains the crystal by up to 0.2% and shifts atoms by up to 0.02 Å, which is averaged out in the structure that is given.", "Its gap is called direct or indirect in the zone of the magnetic cell, which is twice as large as the crystal's primitive cell and folds its bands. The calculation leaves out spin–orbit coupling, which may narrow its gap. In our tests on 257 tellurides, it took 0.2 eV off the gap in the median, and up to 0.6.", "Its bands and formation energy have no values with spin–orbit coupling, since the further runs for that didn't find the crystal's gap again, even without the coupling. In r²SCAN+rVV10 their gaps are 0.37 eV with it and 0.39 eV without it, on their own k-mesh."], "on_the_method": {"known_error": "On compounds with a large volume per atom in our tests, it missed measured formation enthalpies by 0.06 eV per atom and volumes by 1.7% on average. Its competing phases and elements may have used any of our builds. Put on one zero, their energies agreed within 0.13 meV per atom in nine of ten, but about one magnetic run in fifty ended in another state."}}, "run_times": {"relaxation_and_ground_state": ["The learned potential PET-MAD, first guess at the structure, which DFT may not use (12 atoms): 14 s on 4 vCPUs (AMD EPYC).", "r²SCAN+rVV10 single point, 2 runs (12 atoms): 21 s (48 k-points, light settings) and 37 s (3×3×3 k-mesh, spin-polarised) on 4 vCPUs (Intel Xeon).", "r²SCAN+rVV10 single point, 11 runs (spin-polarised): from 12 s (12 atoms, 4×4×4 k-mesh, light settings) to 4.4 min (24 atoms, 60 k-points) on 16 vCPUs, summing to 12 min.", "r²SCAN+rVV10 relaxation, 2 runs (spin-polarised): 13 s (12 atoms, 48 k-points, 5 steps) and 2.2 min (24 atoms, 24 k-points, 4 steps) on 16 vCPUs (Intel Xeon).", "r²SCAN+rVV10 relaxation (24 atoms, 24 k-points, spin-polarised, 4 steps): 11 min on 32 vCPUs (Intel Xeon).", "r²SCAN+rVV10 single point, 2 runs (24 atoms, 60 k-points, spin-polarised): 7.3 to 11 min each on 32 vCPUs (Intel Xeon).", "r²SCAN+rVV10 single point with band energies, 4 runs (24 atoms, spin-polarised): from 50 s (18 k-points, bands at 13 k-points) to 8.0 min (60 k-points, bands at 131 k-points) on 16 vCPUs, summing to 16 min.", "r²SCAN+rVV10+SOC single point with band energies (24 atoms, 18 k-points, bands at 13 k-points): 5.3 min on 16 vCPUs (Intel Xeon).", "Together these used 25 vCPU-hours."]}}